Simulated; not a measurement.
{"formula": "La4Al3Sn", "space_group": "Pmm2", "property": "magnetic moments under pressure", "method": {"name": "r²SCAN, from cells of slightly less and more volume with the shape and atoms relaxed, at 0 K", "program": "dft", "known_error": "In our tests of r²SCAN on three strongly magnetic metals, the net moment's fall with pressure was within 12% of the measured one in two of them, but three times too small in YFe₂, and in 29 crystals whose d ln m/d ln V was 1 or more, another meta-GGA found no magnetic order in half, and typically differed by a factor of two in the rest."}, "notes": ["The values leave out spin–orbit coupling.", "The remaining notes are on the crystal's structure and ground state.", "r²SCAN can give a metal moments that are too large, or that the real one lacks, and can choose the wrong order."], "values": {"log_moment_slope_with_log_volume": -0.14, "hydrostatic_bulk_modulus_GPa": 50.1}, "structure": {"cell": {"a": 4.378, "b": 4.719, "c": 11.853}, "sites": [["La", "1a", 0, 0, 0], ["La", "1b", 0, 0.5, 0.4948], ["La", "1c", 0.5, 0, 0.7109], ["La", "1d", 0.5, 0.5, 0.2177], ["Al", "1a", 0, 0, 0.2901], ["Al", "1b", 0, 0.5, 0.7821], ["Al", "1c", 0.5, 0, 0.4212], ["Sn", "1d", 0.5, 0.5, 0.9264]], "relaxed_in": "r²SCAN", "starting_structure": "a guess, made by putting other elements into a known structure and scaling its cell"}, "ground_state": {"method": "r²SCAN", "program": "dft", "energy_above_hull_meV_per_atom": 48, "magnetic_order": "antiferromagnetic"}, "notes_on_the_results": {"notes": ["With 2% less and more volume (steps of 0.02 in ln V), and the shape and atoms relaxed, in the same magnetic order, the pressure changes by +1.04 and −0.97 GPa, which is a bulk modulus of 50.1 GPa. Each 1% of volume changes a by 0.29%, b by 0.38% and c by 0.33%.", "The integral of the spin density's size, which is 0.25 μB per atom, changes by +0.12% when squeezed and by −0.42% when stretched, so d ln m/d ln V is −0.14."]}, "run_times": {"this_property": ["r²SCAN relaxation in a fixed cell, 6 runs (16 atoms, 216 k-points, spin-polarised): from 2.2 min to 4.8 min (both of those: 3 steps) on 16 vCPUs (Intel Xeon), summing to 22 min."]}}